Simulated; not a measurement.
{"formula": "ZnAl2Se4", "space_group": "I-42m", "property": "orbital make-up of the electronic states", "method": {"name": "r²SCAN, with Löwdin's projections of the states", "program": "our DFT code", "known_error": "In our tests on 61 crystals, our DFT code and VASP agreed within 0.05 eV on a centre and 1 point on a share nine times in ten, but another choice of orbitals often changes a share by 10 to 60% of itself, and typically moves a centre by 0.1 eV, or by 0.3 for an early metal's d and 0.7 for a metal's p."}, "notes": ["Our DFT code projects the states on free atoms' orbitals, made orthogonal by Löwdin's method, and our own script averages over energy, so counts and shares are approximate.", "A shell's centre is the mean energy of the middle 80% of its filled states, over all its element's atoms, and its marks are the means around their 10% and 90% points. Its count includes its share of the bonds, so a formally empty shell has one too.", "In our tests against measurement (in arXiv:1505.05245 and arXiv:2007.11150), r²SCAN put the d states of Zn and Cd 1.6 to 3.2 eV too high.", "Energies are from the valence-band top, and states are counted down to −17 eV. A shell may have gaps between its marks, so its centre is a mean and needn't be a level. Weight in a distant band can pull a mark far out, and the centre too.", "The shares of the highest filled and the lowest empty state are means over any states that are degenerate with them. Those within 0.3 eV can differ, since a flatter band nearby can outweigh that state.", "These states are calculated without spin–orbit coupling, which would split Se 4p.", "The remaining notes are on the crystal's structure and ground state.", "The gap in r²SCAN is typically 20 to 30% too narrow, by our tests."], "caution": "Some of these results are doubtful; see the notes after them.", "structure": {"cell": {"a": 5.453, "c": 11.308}, "sites": [["Zn", "2a", 0, 0, 0], ["Al", "4d", 0, 0.5, 0.25], ["Se", "8i", 0.2369, 0.2369, 0.3775]], "relaxed_in": "r²SCAN", "starting_structure": "a calculated one from the Alexandria database"}, "values": {"filled_shells": {"Zn 3d": {"electrons_per_atom": 10.0, "centre_eV": -6.3, "lower_mark_eV": -6.4, "upper_mark_eV": -5.8}, "Al 3p": {"electrons_per_atom": 1.6, "centre_eV": null, "lower_mark_eV": null, "upper_mark_eV": -1.7}, "Se 4p": {"electrons_per_atom": 4.7, "centre_eV": -2.31, "lower_mark_eV": -5.0, "upper_mark_eV": -0.5}}, "shares_within_0.3_eV_of_the_valence_band_top_percent": {"Se 4p": 94, "Zn 3d": 2, "Al 3p": 1, "the rest": 3}, "shares_within_0.3_eV_of_the_conduction_band_bottom_percent": {"Se 4p": 17, "Al 3p": 12, "the rest": 71}, "shares_of_the_highest_filled_state_percent": {"Se 4p": 95, "Zn 3d": 2, "Al 3p": 1, "the rest": 2}, "shares_of_the_lowest_empty_state_percent": {"Se 4p": 17, "the rest": 83}}, "ground_state": {"method": "r²SCAN", "program": "our DFT code", "energy_above_hull_meV_per_atom": 9, "magnetic_order": "none"}, "notes_on_the_results": {"notes": ["Part of Al 3p lies far down, among the s bands, which pull its lower mark down to −12.7 eV, and can pull its centre too, which comes out at −5.71 eV, so neither is given as a value.", "The rest of the states lies in shells that aren't named, such as most elements' outer s, or in no orbital, as between the atoms. At the conduction-band bottom it is so large that the named shells are a poor description. Most metals' empty p shells aren't projected on, so their neighbours' counts and shares take in part of that weight.", "The remaining notes are on the crystal's structure and ground state.", "The crystal lies 9 meV per atom above another structure of this formula, a measured one (COD 1537366) in space group I-4."]}, "run_times": {"this_property": ["Our DFT code, r²SCAN single point with density of states (7 atoms, 5×5×5 k-mesh, 11×11×11 k-mesh for the density of states): 15 s on 16 vCPUs (AMD EPYC)."]}}